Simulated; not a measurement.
{"formula": "CdIn2Br2Cl2", "space_group": "C2/m", "property": "one free layer's structure and bands, and the energy to peel it off the crystal", "method": {"name": "r²SCAN+rVV10, with HSE06 for the gap that is marked so", "program": "dft", "known_error": "In our tests its exfoliation energies lay within the wide scatter of measurements for three crystals and 35% under the one measurement for a fourth, the gaps of 11 monolayers were on average a fifth narrower than tunnelling spectra give on a substrate (which itself narrows them), and the ionisation energies of three dichalcogenides were within 0.15 eV of the usual values on a substrate, so that with the narrow gaps their affinities came out 0.4 to 0.6 eV too large, while wide-gap BN's ionisation energy was 1.5 eV too small. Those tests were all without HSE06."}, "notes": ["Here k is in the reciprocal vectors of the layer's cell.", "The layer's values leave out spin–orbit coupling.", "The layer was relaxed with about 14 Å of vacuum between its images, keeping its symmetry, and wasn't tested for distortions or unstable vibrations. Its cell is converged to about 0.3% by its stress, with any steps made between relaxations in fixed cells.", "The space group and the ground state are the bulk crystal's, as are the sizes of the errors in the later notes, though their warnings about the method hold for the layer too.", "The remaining notes are on the crystal's structure and ground state.", "The gap of a halide in r²SCAN+rVV10 is typically 25 to 35% too narrow, by our tests."], "caution": "Some of these results are doubtful; see the notes after them.", "structure": {"free_layer": {"layer_group_in_its_standard_setting": "c2/m11", "cell": {"a": 3.971, "b": 7.942, "gamma": 104.48}, "columns": ["element", "x", "y", "height_Å"], "atoms": [["Cd", 0.0, 0.0, 0.0], ["In", 0.7809, 0.5617, -2.037], ["In", 0.2191, 0.4382, 2.037], ["Br", 0.4602, 0.9203, -1.83], ["Br", 0.5398, 0.0797, 1.83], ["Cl", 0.1665, 0.333, -0.701], ["Cl", 0.8335, 0.667, 0.701]], "relaxed_in": "r²SCAN+rVV10"}, "bulk_crystal": {"cell": {"a": 14.953, "b": 4.026, "c": 8.267, "beta": 121.36}, "sites": [["Cd", "2a", 0, 0, 0], ["In", "4i", 0.1371, 0, 0.5753], ["Br", "4i", 0.4556, 0, 0.1798], ["Cl", "4i", 0.1965, 0, 0.2832]], "relaxed_in": "r²SCAN+rVV10", "starting_structure": "a calculated one from the Alexandria database"}}, "values": {"exfoliation_energy_meV_per_Å2": 14.9, "exfoliation_energy_meV_per_atom": 66, "layer_band_gap_eV": 3.19, "layer_gap_is_direct": false, "layer_least_direct_gap_eV": 3.32, "layer_valence_top_at": "a point near k = (0.28, −0.14)", "layer_conduction_bottom_at": "a point near k = (0.44, −0.2)", "layer_band_gap_hse06_eV": 3.65, "layer_ionisation_energy_eV": 6.12, "layer_electron_affinity_eV": 2.92, "layer_magnetic_order": "none", "layer_thickness_between_outermost_nuclei_Å": 4.07, "layer_strain_when_freed_percent": {"least": -1.4, "greatest": -0.7}, "layer_spacing_in_the_crystal_Å": 6.82, "shortest_contact_between_layers_Å": 3.6}, "ground_state": {"method": "r²SCAN+rVV10", "program": "dft", "energy_above_hull_meV_per_atom": 36, "magnetic_order": "none"}, "notes_on_the_results": {"notes": ["Where the edges lie is less sure than the gap, since other valleys may come close.", "In HSE06, by the DFT code, at the same positions and without spin–orbit coupling, the layer's gap is 3.65 eV, indirect by 0.14 eV. The crystal's gap in HSE06 is 2.88 eV.", "The shortest contact between the crystal's layers is In–Br, which may be partly a chemical bond, unlike those in the van der Waals crystals of our tests."]}, "run_times": {"this_property": ["r²SCAN+rVV10 single point, 10 runs (7 atoms): from 12 s (72 k-points) to 19 s (18 k-points, cell with vacuum) on 4 vCPUs (Intel Xeon), summing to 2.7 min.", "r²SCAN+rVV10 relaxation in a fixed cell, 4 runs (7 atoms, 18 k-points, cell with vacuum): from 21 s (4 steps) to 43 s (6 steps) on 4 vCPUs (Intel Xeon), summing to 2.0 min.", "r²SCAN+rVV10 single point with band energies (7 atoms, 18 k-points, bands at 63 k-points, cell with vacuum): 18 s on 16 vCPUs (Intel Xeon).", "r²SCAN+rVV10 single point with band energies, 2 runs (7 atoms, 18 k-points, cell with vacuum): 26 s (bands at 30 k-points) and 27 s (bands at 31 k-points) on 4 vCPUs (Intel Xeon).", "HSE06 single point with band energies, 2 runs (7 atoms): 13 s (54 k-points, bands at 5 k-points) and 27 s (12 k-points, bands at 4 k-points, cell with vacuum) on 16 vCPUs (Intel Xeon).", "Together these used 38 vCPU-minutes."]}}